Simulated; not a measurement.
{"material": "PdSi on AlP(001)", "family": "semiconductors under one contact", "design": {"semiconductor": "AlP", "face": "(001)", "contact": "PdSi"}, "name": "PdSi on AlP(001)", "semiconductor": "AlP", "semiconductor_face": "(001)", "contact": "PdSi", "contact_structure": "MnP type", "contact_space_group": "Pnma", "spin": "none, so any magnetic order is left out", "terminating_element": null, "segregated_element": null, "method": "Periodic cells of alternating semiconductor and contact, each with two interfaces and its own orientation of the contact, which takes the strain. The learned potential PET-MAD chose each cell's endings and arrangement. Our DFT code then relaxed all but the semiconductor's middle in r²SCAN (PAW, 480 eV). A barrier joins r²SCAN's Fermi level to the bulk's HSE06 band edges through the electrostatic potential in that middle, with spin–orbit coupling in the valence edge. It and the interface energy are means of the cell's two interfaces. The interface energy is against the bulk semiconductor and the strained contact, whose strain energy is the learned potential's, at the chemical potentials given, which are in the middle of any range that is left free, and against the pure element for any added atoms. That with no reservoir has each cell at the potentials that favour it least, of those that the two crystals allow. A relaxation has settled once its forces are under 0.12 eV/Å and the next step promises under 0.03 eV, or once they are under 0.35 eV/Å and two steps have gained under 0.03 eV.", "check_against_measurements": {"summary": "The calculated electron barriers were compared with 84 published values, for cleanly laid metals and a few silicides on 16 semiconductors, and their difference between two semiconductors under one contact was 0.42 eV off (root mean square), or 0.38 eV without two partly finished cases. Diamond, SiC, GaN and ZnO were then set aside, as their barriers had been 0.6 to 1.2 eV off in separate checks of changing the contact, and on the other eleven it was 0.30 eV off, against 0.58 eV for predicting none, with barriers that were 0.16 eV too low on average, and nearly 0.4 eV on ZnS, ZnTe and CdTe. The difference between two contacts on one III–V crystal was worse than predicting none, and so was that between two nitrides or other such compounds on Si or Ge. On Ge, counting a later comparison, six of the seven contacts that were calculated under 0.35 eV measure 0.49 to 0.60. The ordered alloys, InAs, GaSb, AlSb, AlP, BP, BAs, BeTe, CdSe, the polar faces of CdS, compound contacts on any of these but Si and Ge, hole barriers, interface energies and the effect of changing the face are unchecked.", "properties": {"electron barrier": {"bar": "missed, with an error in a change of 0.42 eV, against a bar of 0.40 and 1.50 for predicting no change, once two partly finished cases are counted", "least_change_taken_as_resolved": "0.45 eV"}}, "failed": {"a barrier's change between two contacts on one III–V crystal": "an error in a change of 0.22 eV, against a bar of 0.40 and 0.17 for predicting no change", "a barrier's change between two nitrides or other such compounds on Si or Ge": "an error in a change of 0.36 eV, against a bar of 0.40 and 0.26 for predicting no change"}}, "notes": ["every interface is clean and at 0 K; the search lets the outer 3 to 4 Å of each crystal mix, which for a reactive metal can take up most or all of the contact, as that may be only 11 Å thick", "the search is short and can miss the lowest arrangement, and the barriers have no image lowering or band bending", "the k-mesh is shifted to leave out the zone's centre, so states at a band's very edge aren't sampled; a negative barrier means that the Fermi level lies in the band, and its size is rough", "VASP supplied the band edges' small steps from the k-mesh to the true extrema, and the spin–orbit shift"], "electron_barrier_eV": 0.77, "hole_barrier_eV": 1.49, "hse06_band_gap_eV": 2.26, "interface_energy_J_per_m2": 0.91, "interface_energy_with_no_reservoir_J_per_m2": 1.91, "values_are": "means over the cells", "cells_without_a_result": 0, "barrier_standard_error_eV": 0.1, "barrier_standard_error_is": "from the 0.14 eV by which such a contact's cells usually scatter", "chemical_potentials_against_the_elements_eV": {"Al": -0.75, "P": -0.75, "Pd": -0.51, "Si": -0.51}, "cells": [{"contact_face": "(001)", "contact_strains_percent": [-2.0, -4.9], "area_angstrom2": 89.8, "formula": "Al54P48Pd54Si40", "electron_barrier_eV": 0.83, "hole_barrier_eV": 1.43, "interface_energy_J_per_m2": 0.93, "rough_electron_barriers_at_the_semiconductors_upper_and_lower_faces_from_the_field_in_its_middle_eV": [0.88, 0.78], "depth_of_the_deepest_atom_whose_bonding_differs_from_the_bulks_angstrom": 4.1, "k_mesh": [6, 2, 1], "largest_force_eV_per_angstrom": 0.073, "relaxation_settled": true, "thickest_mixed_layer_angstrom": 0.9, "contact_atoms": 94, "contact_atoms_over_3.6_angstrom_from_the_semiconductors": 59, "structure_from_the_learned_potential": {"lattice_angstrom": [[3.869, 3.869, 0.0], [-11.608, 11.608, 0.0], [0.33, -0.376, 38.084]], "species": ["Pd", "Pd", "Pd", "Pd", "Pd", "Si", "Si", "Si", "Si", "Si", "Si", "Si", "Si", "Si", "Si", "Pd", "Pd", "Pd", "Pd", "Pd", "Pd", "Pd", "Pd", "Pd", "Pd", "Al", "Al", "Al", "Al", "Al", "Pd", "Pd", "Al", "P", "P", "P", "P", "P", "P", "Al", "Al", "Al", "Al", "Al", "Al", "P", "P", "P", "P", "P", "P", "Al", "Al", "Al", "Al", "Al", "Al", "P", "P", "P", "P", "P", "P", "Al", "Al", "Al", "Al", "Al", "Al", "P", "P", "P", "P", "P", "P", "Al", "Al", "Al", "Al", "Al", "Al", "P", "P", "P", "P", "P", "P", "Al", "Al", "Al", "Al", "Al", "Al", "P", "P", "P", "P", "P", "P", "Al", "Al", "Al", "Al", "Al", "Al", "P", "P", "P", "P", "P", "P", "Al", "Al", "Al", "Al", "Al", "Al", "P", "P", "P", "P", "P", "P", "Al", "Al", "Pd", "Pd", "Al", "Al", "Al", "Al", "Pd", "Pd", "Pd", "Pd", "Pd", "Pd", "Pd", "Pd", "Pd", "Pd", "Si", "Si", "Si", "Si", "Si", "Si", "Si", "Si", "Si", "Si", "Pd", "Pd", "Pd", "Pd", "Pd", "Pd", "Pd", "Pd", "Pd", "Pd", "Si", "Si", "Si", "Si", "Si", "Si", "Si", "Si", "Si", "Si", "Pd", "Pd", "Pd", "Pd", "Pd", "Pd", "Pd", "Pd", "Pd", "Pd", "Si", "Si", "Si", "Si", "Si", "Si", "Si", "Si", "Si", "Si", "Pd", "Pd", "Pd", "Pd", "Pd"], "cartesian_positions_angstrom": [[-2.516, 4.404, -16.212], [-7.106, 9.034, -16.248], [-4.837, 6.76, -16.269], [-9.497, 11.394, -16.136], [-0.172, 2.057, -15.949], [-2.457, 6.768, -15.458], [-4.765, 9.136, -15.387], [-7.075, 11.442, -15.331], [2.26, 2.168, -15.182], [-0.087, 4.526, -15.174], [-4.48, 11.636, -14.604], [-2.253, 9.413, -14.624], [0.024, 7.034, -14.547], [-6.794, 13.888, -14.417], [2.665, 4.967, -13.965], [-8.252, 10.07, -13.817], [-3.802, 5.572, -13.817], [-6.006, 7.801, -13.772], [-1.614, 3.487, -13.674], [-10.383, 12.266, -13.555], [-1.937, 7.552, -13.266], [-4.145, 9.759, -13.124], [-6.258, 11.994, -13.074], [2.878, 2.832, -12.924], [0.542, 5.24, -12.902], [0.347, 2.843, -12.244], [-7.671, 8.04, -11.809], [-8.426, 11.554, -11.724], [-4.018, 7.645, -11.742], [-3.806, 3.903, -11.666], [-1.901, 5.436, -11.513], [-5.752, 5.812, -11.521], [-11.076, 11.705, -11.22], [-4.08, 9.783, -10.436], [0.212, 5.779, -10.396], [-7.789, 13.474, -10.37], [-7.801, 9.752, -10.24], [-3.816, 5.916, -10.126], [0.03, 2.025, -10.078], [-2.061, 9.663, -8.947], [-1.74, 5.774, -8.921], [-5.855, 13.495, -8.906], [-5.877, 9.702, -8.898], [-9.616, 13.565, -8.83], [-1.922, 1.936, -8.832], [-1.933, 7.733, -7.582], [-5.827, 7.731, -7.578], [-9.675, 11.581, -7.538], [-1.923, 3.889, -7.51], [-5.818, 11.597, -7.505], [1.963, 3.882, -7.475], [-3.867, 11.61, -6.153], [-7.754, 11.6, -6.145], [-3.878, 3.887, -6.162], [-3.874, 7.725, -6.185], [0.025, 0.004, -6.132], [0.008, 3.866, -6.135], [-7.738, 9.673, -4.788], [-7.738, 13.542, -4.788], [-3.869, 5.804, -4.788], [-3.869, 9.673, -4.788], [0.0, 1.935, -4.788], [0.0, 5.804, -4.788], [-1.935, 9.673, -3.42], [-5.804, 9.673, -3.42], [1.935, 5.804, -3.42], [-1.935, 5.804, -3.42], [-5.804, 13.542, -3.42], [-9.673, 13.542, -3.42], [-5.804, 7.738, -2.052], [-5.804, 11.608, -2.052], [-1.935, 3.869, -2.052], [-1.935, 7.738, -2.052], [-9.673, 11.608, -2.052], [1.935, 3.869, -2.052], [-3.869, 3.869, -0.684], [-3.869, 7.738, -0.684], [0.0, 0.0, -0.684], [0.0, 3.869, -0.684], [-7.738, 7.738, -0.684], [-7.738, 11.608, -0.684], [-3.869, 5.804, 0.684], [-3.869, 9.673, 0.684], [0.0, 1.935, 0.684], [0.0, 5.804, 0.684], [-7.738, 9.673, 0.684], [-7.738, 13.542, 0.684], [1.935, 5.804, 2.052], [-1.935, 5.804, 2.052], [-5.804, 13.542, 2.052], [1.935, 1.935, 2.052], [-5.804, 5.804, 2.052], [-5.804, 9.673, 2.052], [-1.935, 3.869, 3.42], [-1.935, 7.738, 3.42], [-9.673, 11.608, 3.42], [1.935, 3.869, 3.42], [-5.804, 7.738, 3.42], [-5.804, 11.608, 3.42], [0.0, 0.0, 4.788], [0.0, 3.869, 4.788], [-7.738, 7.738, 4.788], [-7.738, 11.608, 4.788], [-3.869, 3.869, 4.788], [-3.869, 7.738, 4.788], [0.066, 1.935, 6.117], [0.005, 5.808, 6.16], [-7.771, 9.682, 6.186], [-7.718, 13.548, 6.186], [-3.877, 5.796, 6.176], [-3.918, 9.659, 6.165], [-1.983, 9.623, 7.485], [-1.852, 1.957, 7.447], [-5.849, 9.689, 7.543], [-1.923, 5.659, 7.541], [-9.66, 13.501, 7.561], [-9.686, 9.865, 7.601], [1.946, 3.901, 8.735], [-5.768, 11.713, 8.812], [-1.875, 7.672, 8.854], [-5.886, 7.647, 8.941], [-1.935, 3.748, 8.977], [-9.715, 11.715, 9.104], [-3.829, 6.942, 9.928], [0.043, 4.63, 9.897], [0.038, 7.088, 10.198], [-5.993, 9.759, 10.231], [-7.666, 11.917, 10.301], [-4.067, 11.503, 10.492], [2.818, 4.187, 10.868], [-1.881, 8.766, 11.025], [-10.248, 12.06, 11.52], [-1.13, 2.9, 11.55], [-5.619, 7.383, 11.68], [-3.42, 5.351, 11.843], [-8.215, 9.809, 11.826], [-8.137, 13.811, 12.265], [-3.878, 9.556, 12.357], [0.72, 4.941, 12.306], [-6.154, 11.663, 12.47], [-1.334, 7.02, 12.66], [1.044, 2.565, 12.606], [-6.227, 9.335, 13.093], [-1.532, 4.67, 13.206], [-3.744, 7.197, 13.205], [-8.527, 11.664, 13.266], [-11.003, 11.519, 13.805], [-1.66, 2.181, 13.841], [-6.371, 6.866, 13.973], [-8.8, 9.138, 14.058], [-3.95, 4.478, 14.12], [2.072, 3.617, 14.61], [-4.91, 10.603, 14.838], [-2.573, 8.382, 14.878], [-7.288, 13.002, 14.875], [-0.128, 5.859, 14.906], [-9.231, 11.07, 15.596], [0.13, 1.688, 15.458], [-2.073, 3.944, 15.608], [-4.489, 6.404, 15.563], [-6.87, 8.711, 15.546], [-9.15, 13.481, 16.385], [0.338, 4.012, 16.387], [-2.047, 6.413, 16.33], [-4.438, 8.8, 16.381], [-6.787, 11.121, 16.359], [-6.627, 13.638, 17.211], [2.741, 4.272, 17.107], [0.483, 6.556, 17.216], [-1.879, 8.949, 17.206], [-4.284, 11.308, 17.173], [-10.399, 12.17, 18.025], [-0.974, 2.754, 18.012], [-3.33, 5.132, 17.957], [-5.722, 7.506, 17.951], [-8.07, 9.852, 17.977], [-8.448, 14.087, 18.821], [0.949, 4.703, 18.793], [-1.397, 7.057, 18.726], [-3.785, 9.437, 18.712], [-6.129, 11.783, 18.752], [-8.534, 11.687, 19.596], [0.801, 2.35, 19.713], [-1.481, 4.636, 19.534], [-3.834, 7.007, 19.469], [-6.199, 9.366, 19.503], [-11.042, 11.503, 20.457], [-1.634, 2.12, 20.434], [-4.012, 4.479, 20.331], [-6.353, 6.841, 20.285], [-8.696, 9.194, 20.369], [-7.217, 12.946, 21.22], [2.07, 3.636, 21.337], [-0.191, 5.908, 21.155], [-2.573, 8.31, 21.096], [-4.902, 10.642, 21.129]]}, "structure_relaxed_in_r2scan": {"lattice_angstrom": [[3.869, 3.869, 0.0], [-11.608, 11.608, 0.0], [0.314, -0.319, 38.082]], "species": ["Pd", "Pd", "Pd", "Pd", "Pd", "Si", "Si", "Si", "Si", "Si", "Si", "Si", "Si", "Si", "Si", "Pd", "Pd", "Pd", "Pd", "Pd", "Pd", "Pd", "Pd", "Pd", "Pd", "Al", "Al", "Al", "Al", "Al", "Pd", "Pd", "Al", "P", "P", "P", "P", "P", "P", "Al", "Al", "Al", "Al", "Al", "Al", "P", "P", "P", "P", "P", "P", "Al", "Al", "Al", "Al", "Al", "Al", "P", "P", "P", "P", "P", "P", "Al", "Al", "Al", "Al", "Al", "Al", "P", "P", "P", "P", "P", "P", "Al", "Al", "Al", "Al", "Al", "Al", "P", "P", "P", "P", "P", "P", "Al", "Al", "Al", "Al", "Al", "Al", "P", "P", "P", "P", "P", "P", "Al", "Al", "Al", "Al", "Al", "Al", "P", "P", "P", "P", "P", "P", "Al", "Al", "Al", "Al", "Al", "Al", "P", "P", "P", "P", "P", "P", "Al", "Al", "Pd", "Pd", "Al", "Al", "Al", "Al", "Pd", "Pd", "Pd", "Pd", "Pd", "Pd", "Pd", "Pd", "Pd", "Pd", "Si", "Si", "Si", "Si", "Si", "Si", "Si", "Si", "Si", "Si", "Pd", "Pd", "Pd", "Pd", "Pd", "Pd", "Pd", "Pd", "Pd", "Pd", "Si", "Si", "Si", "Si", "Si", "Si", "Si", "Si", "Si", "Si", "Pd", "Pd", "Pd", "Pd", "Pd", "Pd", "Pd", "Pd", "Pd", "Pd", "Si", "Si", "Si", "Si", "Si", "Si", "Si", "Si", "Si", "Si", "Pd", "Pd", "Pd", "Pd", "Pd"], "cartesian_positions_angstrom": [[-2.472, 4.348, -16.238], [-7.104, 9.009, -16.26], [-4.759, 6.68, -16.263], [-9.43, 11.328, -16.164], [-0.172, 1.986, -15.899], [-2.397, 6.704, -15.531], [-4.76, 9.06, -15.416], [-7.036, 11.388, -15.389], [2.267, 2.086, -15.2], [-0.084, 4.44, -15.177], [-4.471, 11.628, -14.605], [-2.174, 9.355, -14.619], [0.068, 6.963, -14.598], [-6.728, 13.836, -14.478], [2.664, 4.904, -13.866], [-8.2, 10.037, -13.823], [-3.751, 5.472, -13.825], [-5.983, 7.783, -13.772], [-1.58, 3.428, -13.654], [-10.376, 12.217, -13.559], [-1.92, 7.448, -13.296], [-4.061, 9.705, -13.19], [-6.25, 11.97, -13.088], [2.974, 2.692, -12.937], [0.481, 5.275, -12.889], [0.441, 2.84, -12.266], [-7.675, 8.018, -11.83], [-8.391, 11.497, -11.716], [-3.99, 7.68, -11.669], [-3.808, 3.854, -11.657], [-1.923, 5.383, -11.473], [-5.69, 5.791, -11.6], [-11.047, 11.665, -11.212], [-4.034, 9.784, -10.411], [0.2, 5.758, -10.369], [-7.79, 13.435, -10.351], [-7.789, 9.706, -10.236], [-3.821, 5.92, -10.09], [0.044, 2.005, -10.109], [-2.055, 9.663, -8.948], [-1.743, 5.773, -8.903], [-5.848, 13.49, -8.923], [-5.859, 9.711, -8.901], [-9.617, 13.569, -8.838], [-1.906, 1.944, -8.846], [-1.93, 7.733, -7.571], [-5.822, 7.735, -7.576], [-9.677, 11.579, -7.545], [-1.919, 3.882, -7.501], [-5.822, 11.602, -7.503], [1.958, 3.887, -7.482], [-3.867, 11.613, -6.162], [-7.759, 11.598, -6.152], [-3.874, 3.886, -6.162], [-3.876, 7.725, -6.186], [0.023, 0.004, -6.143], [0.013, 3.866, -6.137], [-7.738, 9.673, -4.788], [-7.738, 13.542, -4.788], [-3.869, 5.804, -4.788], [-3.869, 9.673, -4.788], [0.0, 1.935, -4.788], [0.0, 5.804, -4.788], [-1.935, 9.673, -3.42], [-5.804, 9.673, -3.42], [1.935, 5.804, -3.42], [-1.935, 5.804, -3.42], [-5.804, 13.542, -3.42], [-9.673, 13.542, -3.42], [-5.804, 7.738, -2.052], [-5.804, 11.608, -2.052], [-1.935, 3.869, -2.052], [-1.935, 7.738, -2.052], [-9.673, 11.608, -2.052], [1.935, 3.869, -2.052], [-3.869, 3.869, -0.684], [-3.869, 7.738, -0.684], [0.0, 0.0, -0.684], [0.0, 3.869, -0.684], [-7.738, 7.738, -0.684], [-7.738, 11.608, -0.684], [-3.869, 5.804, 0.684], [-3.869, 9.673, 0.684], [0.0, 1.935, 0.684], [0.0, 5.804, 0.684], [-7.738, 9.673, 0.684], [-7.738, 13.542, 0.684], [1.935, 5.804, 2.052], [-1.935, 5.804, 2.052], [-5.804, 13.542, 2.052], [1.935, 1.935, 2.052], [-5.804, 5.804, 2.052], [-5.804, 9.673, 2.052], [-1.935, 3.869, 3.42], [-1.935, 7.738, 3.42], [-9.673, 11.608, 3.42], [1.935, 3.869, 3.42], [-5.804, 7.738, 3.42], [-5.804, 11.608, 3.42], [0.0, 0.0, 4.788], [0.0, 3.869, 4.788], [-7.738, 7.738, 4.788], [-7.738, 11.608, 4.788], [-3.869, 3.869, 4.788], [-3.869, 7.738, 4.788], [0.063, 1.937, 6.125], [-0.006, 5.809, 6.173], [-7.785, 9.69, 6.16], [-7.721, 13.544, 6.18], [-3.85, 5.785, 6.178], [-3.917, 9.664, 6.144], [-1.972, 9.592, 7.449], [-1.86, 1.965, 7.459], [-5.858, 9.712, 7.506], [-1.922, 5.696, 7.597], [-9.653, 13.495, 7.57], [-9.68, 9.827, 7.593], [1.984, 3.903, 8.752], [-5.808, 11.698, 8.855], [-2.011, 7.698, 8.907], [-5.953, 7.67, 8.78], [-1.93, 3.757, 8.986], [-9.685, 11.686, 9.077], [-3.997, 7.203, 10.053], [0.082, 4.589, 9.908], [-0.006, 7.08, 10.177], [-5.825, 9.656, 10.266], [-7.675, 11.889, 10.332], [-3.966, 11.5, 10.379], [2.872, 4.222, 10.887], [-1.826, 8.834, 11.093], [-10.173, 11.947, 11.528], [-1.216, 2.943, 11.543], [-5.672, 7.477, 11.914], [-3.319, 5.326, 11.825], [-8.099, 9.735, 11.894], [-8.14, 13.775, 12.249], [-3.847, 9.566, 12.43], [0.732, 4.923, 12.299], [-6.135, 11.688, 12.483], [-1.243, 7.021, 12.66], [1.021, 2.528, 12.542], [-6.191, 9.387, 13.25], [-1.494, 4.662, 13.281], [-3.648, 7.186, 13.186], [-8.503, 11.628, 13.287], [-11.019, 11.448, 13.813], [-1.67, 2.167, 13.864], [-6.382, 6.819, 14.124], [-8.769, 9.161, 14.148], [-3.932, 4.494, 14.156], [2.073, 3.586, 14.586], [-4.937, 10.684, 14.906], [-2.493, 8.331, 14.892], [-7.26, 12.98, 14.89], [-0.104, 5.874, 14.942], [-9.268, 11.103, 15.616], [0.147, 1.654, 15.4], [-2.059, 3.953, 15.624], [-4.464, 6.399, 15.588], [-6.816, 8.692, 15.622], [-9.153, 13.478, 16.386], [0.353, 3.979, 16.374], [-2.018, 6.395, 16.371], [-4.404, 8.792, 16.375], [-6.813, 11.132, 16.418], [-6.623, 13.649, 17.257], [2.766, 4.283, 17.088], [0.524, 6.553, 17.253], [-1.842, 8.935, 17.228], [-4.248, 11.318, 17.232], [-10.4, 12.171, 18.045], [-0.958, 2.74, 18.013], [-3.313, 5.123, 17.966], [-5.681, 7.48, 17.98], [-8.082, 9.858, 17.995], [-8.461, 14.108, 18.825], [0.983, 4.669, 18.791], [-1.37, 7.041, 18.749], [-3.764, 9.424, 18.703], [-6.118, 11.766, 18.78], [-8.514, 11.716, 19.575], [0.824, 2.35, 19.735], [-1.441, 4.638, 19.505], [-3.788, 7.005, 19.473], [-6.171, 9.366, 19.486], [-11.049, 11.505, 20.478], [-1.608, 2.082, 20.441], [-3.994, 4.459, 20.318], [-6.321, 6.834, 20.293], [-8.697, 9.18, 20.36], [-7.232, 12.975, 21.212], [2.07, 3.614, 21.392], [-0.132, 5.858, 21.141], [-2.576, 8.341, 21.108], [-4.844, 10.599, 21.129]]}}, {"contact_face": "(001)", "contact_strains_percent": [5.7, -2.0], "area_angstrom2": 59.9, "formula": "Al40P36Pd32Si24", "electron_barrier_eV": 0.7, "hole_barrier_eV": 1.56, "interface_energy_J_per_m2": 0.89, "rough_electron_barriers_at_the_semiconductors_upper_and_lower_faces_from_the_field_in_its_middle_eV": [0.83, 0.58], "k_mesh": [6, 2, 1], "largest_force_eV_per_angstrom": 0.092, "relaxation_settled": true, "thickest_mixed_layer_angstrom": 1.2, "contact_atoms": 56, "contact_atoms_over_3.6_angstrom_from_the_semiconductors": 31, "structure_from_the_learned_potential": {"lattice_angstrom": [[3.869, 3.869, 0.0], [-7.738, 7.738, 0.0], [-0.173, 0.621, 39.791]], "species": ["Pd", "Pd", "Pd", "Si", "Si", "Si", "Si", "Si", "Si", "Pd", "Pd", "Pd", "Pd", "Pd", "Pd", "Al", "Al", "Al", "Al", "Pd", "P", "P", "P", "P", "Al", "Al", "Al", "Al", "P", "P", "P", "P", "Al", "Al", "Al", "Al", "P", "P", "P", "P", "Al", "Al", "Al", "Al", "P", "P", "P", "P", "Al", "Al", "Al", "Al", "P", "P", "P", "P", "Al", "Al", "Al", "Al", "P", "P", "P", "P", "Al", "Al", "Al", "Al", "P", "P", "P", "P", "Al", "Al", "Al", "Al", "P", "P", "P", "P", "Al", "Al", "Al", "Al", "P", "P", "P", "P", "Al", "Pd", "Al", "Al", "Al", "Pd", "Pd", "Pd", "Pd", "Pd", "Pd", "Si", "Si", "Si", "Si", "Si", "Si", "Pd", "Pd", "Pd", "Pd", "Pd", "Pd", "Si", "Si", "Si", "Si", "Si", "Si", "Pd", "Pd", "Pd", "Pd", "Pd", "Pd", "Si", "Si", "Si", "Si", "Si", "Si", "Pd", "Pd", "Pd"], "cartesian_positions_angstrom": [[-2.917, 4.415, -15.976], [-5.472, 6.936, -15.884], [-0.257, 1.77, -15.789], [-2.948, 6.874, -15.182], [-5.48, 9.458, -15.151], [-0.362, 4.393, -15.141], [-0.313, 6.982, -14.368], [-2.811, 9.418, -14.134], [2.342, 4.617, -13.951], [-4.282, 5.529, -13.706], [-1.79, 3.188, -13.675], [-6.632, 8.064, -13.541], [-4.896, 10.216, -12.909], [-2.185, 7.288, -12.861], [0.217, 5.134, -12.865], [0.297, 2.648, -12.398], [-4.516, 7.831, -12.044], [-3.602, 3.728, -11.762], [-7.38, 7.711, -11.229], [-5.655, 5.765, -11.224], [-3.255, 5.94, -10.974], [0.154, 5.689, -10.395], [-4.109, 9.507, -10.319], [0.013, 1.954, -10.135], [-1.787, 5.818, -9.071], [1.907, 5.807, -8.894], [-2.071, 9.656, -8.846], [1.881, 1.961, -8.755], [-1.918, 7.698, -7.579], [-1.95, 3.924, -7.594], [-5.808, 7.707, -7.495], [1.938, 3.908, -7.469], [-0.006, -0.0, -6.114], [-0.035, 3.879, -6.157], [-3.851, 3.878, -6.172], [-3.844, 7.723, -6.152], [0.0, 1.935, -4.788], [0.0, 5.804, -4.788], [-3.869, 5.804, -4.788], [-3.869, 9.673, -4.788], [-1.935, 9.673, -3.42], [1.935, 1.935, -3.42], [1.935, 5.804, -3.42], [-1.935, 5.804, -3.42], [-5.804, 7.738, -2.052], [1.935, 3.869, -2.052], [-1.935, 3.869, -2.052], [-1.935, 7.738, -2.052], [-3.869, 3.869, -0.684], [-3.869, 7.738, -0.684], [0.0, 0.0, -0.684], [0.0, 3.869, -0.684], [-3.869, 5.804, 0.684], [-3.869, 9.673, 0.684], [0.0, 1.935, 0.684], [0.0, 5.804, 0.684], [1.935, 5.804, 2.052], [-1.935, 5.804, 2.052], [-5.804, 5.804, 2.052], [1.935, 1.935, 2.052], [-1.935, 3.869, 3.42], [-1.935, 7.738, 3.42], [-5.804, 7.738, 3.42], [1.935, 3.869, 3.42], [0.0, 0.0, 4.788], [0.0, 3.869, 4.788], [-3.869, 3.869, 4.788], [-3.869, 7.738, 4.788], [-0.018, 1.936, 6.169], [-0.008, 5.802, 6.157], [-3.86, 5.801, 6.165], [-3.854, 9.675, 6.156], [1.94, 1.952, 7.497], [-1.922, 9.656, 7.532], [-1.926, 5.802, 7.538], [1.906, 5.805, 7.538], [-5.771, 7.757, 8.853], [1.902, 3.865, 8.909], [-1.903, 7.72, 8.928], [-1.983, 3.871, 8.925], [-7.706, 7.761, 10.188], [-3.86, 7.714, 10.249], [-0.062, 3.806, 10.267], [-3.876, 3.9, 10.362], [-3.755, 9.696, 11.496], [0.088, 5.684, 11.668], [-0.077, 1.868, 11.691], [-3.932, 5.919, 11.759], [2.022, 2.426, 12.576], [-0.195, 7.67, 12.968], [-1.935, 5.895, 13.033], [1.914, 5.22, 13.209], [-2.973, 10.156, 13.694], [-4.383, 6.256, 14.236], [0.648, 1.162, 14.239], [-1.775, 3.655, 14.431], [2.505, 3.219, 14.862], [-2.392, 8.071, 14.98], [0.082, 5.626, 15.06], [-4.91, 8.365, 15.294], [0.165, 3.172, 15.639], [-2.387, 5.691, 15.654], [-5.045, 5.585, 16.478], [0.074, 0.486, 16.496], [-2.497, 2.992, 16.634], [-3.797, 9.589, 17.11], [1.466, 4.376, 17.29], [-1.141, 6.97, 17.322], [-3.055, 5.003, 17.952], [-5.666, 7.601, 17.807], [-0.469, 2.438, 17.971], [-3.175, 7.623, 18.523], [2.056, 2.379, 18.601], [-0.518, 4.976, 18.641], [-0.434, 7.608, 19.618], [-3.06, 10.214, 19.469], [2.138, 5.024, 19.599], [-4.429, 6.332, 20.151], [0.794, 1.112, 20.24], [-1.778, 3.691, 20.258], [-2.471, 8.237, 20.88], [2.737, 3.04, 20.959], [0.184, 5.601, 20.98], [-2.431, 5.711, 21.515], [-4.984, 8.252, 21.612], [0.218, 3.098, 21.664], [-5.059, 5.632, 22.49], [0.122, 0.443, 22.602], [-2.409, 2.995, 22.612], [-1.157, 6.961, 23.149], [-3.685, 9.483, 23.249], [1.473, 4.365, 23.334]]}, "structure_relaxed_in_r2scan": {"lattice_angstrom": [[3.869, 3.869, 0.0], [-7.738, 7.738, 0.0], [-0.19, 0.662, 39.739]], "species": ["Pd", "Pd", "Pd", "Si", "Si", "Si", "Si", "Si", "Si", "Pd", "Pd", "Pd", "Pd", "Pd", "Pd", "Al", "Al", "Al", "Al", "Pd", "P", "P", "P", "P", "Al", "Al", "Al", "Al", "P", "P", "P", "P", "Al", "Al", "Al", "Al", "P", "P", "P", "P", "Al", "Al", "Al", "Al", "P", "P", "P", "P", "Al", "Al", "Al", "Al", "P", "P", "P", "P", "Al", "Al", "Al", "Al", "P", "P", "P", "P", "Al", "Al", "Al", "Al", "P", "P", "P", "P", "Al", "Al", "Al", "Al", "P", "P", "P", "P", "Al", "Al", "Al", "Al", "P", "P", "P", "P", "Al", "Pd", "Al", "Al", "Al", "Pd", "Pd", "Pd", "Pd", "Pd", "Pd", "Si", "Si", "Si", "Si", "Si", "Si", "Pd", "Pd", "Pd", "Pd", "Pd", "Pd", "Si", "Si", "Si", "Si", "Si", "Si", "Pd", "Pd", "Pd", "Pd", "Pd", "Pd", "Si", "Si", "Si", "Si", "Si", "Si", "Pd", "Pd", "Pd"], "cartesian_positions_angstrom": [[-2.906, 4.417, -15.97], [-5.478, 6.934, -15.842], [-0.286, 1.794, -15.824], [-2.944, 6.872, -15.191], [-5.526, 9.457, -15.184], [-0.378, 4.356, -15.167], [-0.304, 6.983, -14.345], [-2.782, 9.411, -14.101], [2.335, 4.624, -13.996], [-4.224, 5.491, -13.682], [-1.792, 3.201, -13.66], [-6.722, 8.152, -13.551], [-4.909, 10.224, -12.944], [-2.171, 7.287, -12.843], [0.224, 5.121, -12.887], [0.265, 2.671, -12.359], [-4.532, 7.828, -12.106], [-3.48, 3.69, -11.763], [-7.334, 7.688, -11.222], [-5.6, 5.751, -11.182], [-3.25, 5.925, -10.982], [0.134, 5.682, -10.379], [-4.104, 9.47, -10.353], [0.016, 1.928, -10.12], [-1.795, 5.83, -9.072], [1.895, 5.803, -8.898], [-2.078, 9.682, -8.845], [1.902, 1.965, -8.781], [-1.927, 7.711, -7.579], [-1.955, 3.927, -7.592], [-5.81, 7.726, -7.486], [1.938, 3.904, -7.467], [-0.008, 0.001, -6.122], [-0.039, 3.876, -6.169], [-3.857, 3.878, -6.182], [-3.846, 7.725, -6.157], [0.0, 1.935, -4.788], [0.0, 5.804, -4.788], [-3.869, 5.804, -4.788], [-3.869, 9.673, -4.788], [-1.935, 9.673, -3.42], [1.935, 1.935, -3.42], [1.935, 5.804, -3.42], [-1.935, 5.804, -3.42], [-5.804, 7.738, -2.052], [1.935, 3.869, -2.052], [-1.935, 3.869, -2.052], [-1.935, 7.738, -2.052], [-3.869, 3.869, -0.684], [-3.869, 7.738, -0.684], [0.0, 0.0, -0.684], [0.0, 3.869, -0.684], [-3.869, 5.804, 0.684], [-3.869, 9.673, 0.684], [0.0, 1.935, 0.684], [0.0, 5.804, 0.684], [1.935, 5.804, 2.052], [-1.935, 5.804, 2.052], [-5.804, 5.804, 2.052], [1.935, 1.935, 2.052], [-1.935, 3.869, 3.42], [-1.935, 7.738, 3.42], [-5.804, 7.738, 3.42], [1.935, 3.869, 3.42], [0.0, 0.0, 4.788], [0.0, 3.869, 4.788], [-3.869, 3.869, 4.788], [-3.869, 7.738, 4.788], [-0.013, 1.934, 6.161], [-0.004, 5.799, 6.154], [-3.852, 5.8, 6.159], [-3.848, 9.672, 6.154], [1.945, 1.944, 7.498], [-1.91, 9.644, 7.535], [-1.923, 5.79, 7.548], [1.914, 5.793, 7.538], [-5.759, 7.747, 8.844], [1.911, 3.854, 8.901], [-1.88, 7.709, 8.925], [-1.968, 3.85, 8.925], [-7.693, 7.753, 10.181], [-3.842, 7.704, 10.242], [-0.048, 3.799, 10.274], [-3.851, 3.852, 10.381], [-3.75, 9.692, 11.493], [0.103, 5.63, 11.731], [-0.081, 1.851, 11.664], [-3.904, 5.894, 11.706], [2.023, 2.344, 12.59], [-0.252, 7.673, 12.961], [-1.968, 5.916, 13.048], [1.958, 5.271, 13.281], [-2.968, 10.146, 13.697], [-4.365, 6.24, 14.242], [0.664, 1.119, 14.283], [-1.81, 3.694, 14.475], [2.512, 3.201, 14.846], [-2.362, 8.07, 14.954], [0.077, 5.678, 15.068], [-4.869, 8.33, 15.332], [0.156, 3.19, 15.626], [-2.397, 5.732, 15.674], [-5.076, 5.58, 16.487], [0.055, 0.458, 16.556], [-2.508, 3.021, 16.7], [-3.765, 9.575, 17.117], [1.459, 4.399, 17.279], [-1.139, 6.985, 17.335], [-3.116, 5.07, 17.939], [-5.64, 7.59, 17.802], [-0.466, 2.451, 17.952], [-3.155, 7.636, 18.571], [2.071, 2.391, 18.599], [-0.52, 5.0, 18.645], [-0.465, 7.622, 19.618], [-3.069, 10.228, 19.487], [2.129, 5.054, 19.599], [-4.433, 6.318, 20.153], [0.787, 1.11, 20.195], [-1.822, 3.711, 20.204], [-2.487, 8.238, 20.901], [2.703, 3.063, 20.947], [0.154, 5.618, 20.959], [-2.428, 5.722, 21.486], [-4.99, 8.27, 21.576], [0.197, 3.114, 21.59], [-5.081, 5.671, 22.472], [0.114, 0.485, 22.541], [-2.444, 3.048, 22.539], [-1.135, 6.959, 23.133], [-3.731, 9.535, 23.237], [1.454, 4.394, 23.288]]}}], "notes_on_the_results": {"notes": ["the search could add or remove atoms at the chemical potentials given, as if from a reservoir, and the interface energy includes what that gained; had the two crystals been their only source, with pure elements left over, the same cells would give 1.91 J/m², or less if those elements reacted in turn"]}, "run_times": ["structure search with the learned potential PET-MAD, 4 runs (132 to 196 atoms): 876 to 1,396 s each on 16 vCPUs (AMD EPYC).", "r²SCAN relaxation in our DFT code, 2 runs (132 to 196 atoms): 125 to 400 s each on 16 vCPUs (Intel Xeon).", "r²SCAN single point in our DFT code (196 atoms): 1,712 s on 16 vCPUs (AMD EPYC).", "r²SCAN single point in our DFT code (132 atoms): 121 s on 16 vCPUs (AMD EPYC)."]}